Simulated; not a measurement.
{"formula": "Pd6GaAl2", "space_group": "P4_2/mnm", "property": "orbital make-up of the electronic states", "method": {"name": "r²SCAN, with Löwdin's projections of the states", "program": "our DFT code", "known_error": "In our tests on 61 crystals, our DFT code and VASP agreed within 0.05 eV on a centre and 1 point on a share nine times in ten, but another choice of orbitals often changes a share by 10 to 60% of itself, and typically moves a centre by 0.1 eV, or by 0.3 for an early metal's d and 0.7 for a metal's p."}, "notes": ["Our DFT code projects the states on free atoms' orbitals, made orthogonal by Löwdin's method, and our own script averages over energy, so counts and shares are approximate.", "A shell's centre is the mean energy of the middle 80% of its filled states, over all its element's atoms, and its marks are the means around their 10% and 90% points. Its count includes its share of the bonds, so a formally empty shell has one too.", "Energies are from the Fermi level, and states are counted down to −12 eV, or −17 for Ga 4s, Ga 4p and Al 3p. A shell may have gaps between its marks, so its centre is a mean and needn't be a level. Weight in a distant band can pull a mark far out, and the centre too.", "Densities of states are of both spins, and are converged to about 5%, except beside narrow peaks and in dips. Those at the Fermi level are averaged over about 0.1 eV, so beside a steep edge they take in its tail.", "The rest of the states lies in shells that aren't named, such as most elements' outer s, or in no orbital, as between the atoms. Most metals' empty p shells aren't projected on, so their neighbours' counts and shares take in part of that weight."], "structure": {"cell": {"a": 7.949, "c": 4.11}, "sites": [["Pd", "4f", 0.372, 0.372, 0], ["Pd", "8i", 0.0255, 0.3215, 0], ["Ga", "2a", 0, 0, 0], ["Al", "4g", 0.2985, 0.7015, 0]], "relaxed_in": "r²SCAN", "starting_structure": "a calculated one from the Alexandria database"}, "values": {"filled_shells": {"Pd 4d": {"electrons_per_atom": 9.3, "centre_eV": -3.31, "lower_mark_eV": -5.3, "upper_mark_eV": -1.5}, "Ga 4s": {"electrons_per_atom": 1.0, "centre_eV": -7.8, "lower_mark_eV": -9.7, "upper_mark_eV": -2.2}, "Ga 4p": {"electrons_per_atom": 2.1, "centre_eV": -4.77, "lower_mark_eV": -7.5, "upper_mark_eV": -1.1}, "Al 3p": {"electrons_per_atom": 2.0, "centre_eV": -3.9, "lower_mark_eV": -7.0, "upper_mark_eV": -0.7}}, "states_at_the_fermi_level_per_eV_per_atom": 0.33, "mean_states_per_eV_per_atom_in_ranges_from_the_fermi_level": {"−1.5 to 0 eV": 0.49, "−0.3 to 0 eV": 0.3, "0 to 0.3 eV": 0.39, "0 to 1.5 eV": 0.29}, "shares_at_the_fermi_level_percent": {"Pd 4d": 48, "Al 3p": 22, "Ga 4p": 11, "Ga 4s": 2, "the rest": 17}, "states_at_the_fermi_level_per_eV_per_atom_of_its_element": {"Pd 4d": 0.23, "Ga 4s": 0.061, "Ga 4p": 0.32, "Al 3p": 0.33}}, "ground_state": {"method": "r²SCAN", "program": "our DFT code", "energy_above_hull_meV_per_atom": 48, "magnetic_order": "none"}, "notes_on_the_results": {"notes": ["Within 1.5 eV of the Fermi level the density of states, per eV and atom and averaged over about 0.1 eV, is highest (1.15) at the lower end of that range. Within 1.5 eV of the Fermi level it is lowest (0.17) at +1.35 eV."]}, "run_times": {"this_property": ["Our DFT code, r²SCAN single point with density of states (18 atoms, 225 k-points, 1,296-point k-mesh for the density of states): 48 s on 16 vCPUs (Intel Xeon)."]}}